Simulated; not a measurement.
{"formula": "MgPt3O6", "space_group": "Cmmm", "property": "point defect", "of": {"defect": "F on O's site", "site": ["O", "4j", 0, 0.1482, 0.5]}, "method": {"name": "r²SCAN supercell at one k-point, searched from several starting structures in PBEsol, corrected for its size, and set against HSE06's band edges", "program": "VASP 6.6.1, with our DFT code for the band edges and the permittivity, and pydefect 0.10.1 for the correction", "known_error": "Twenty donors' levels were 0.15 eV from measured ones on average, but the seven deeper than 0.1 eV were 0.4 off and the worst 1.4; formation energies were 0.5 eV off for Schottky and Frenkel pairs, nearly all in halides, and a like calculation of neutral oxygen vacancies was 0.8 eV off."}, "notes": ["Each charge's spin was chosen in PBEsol, at a k-point that splits degenerate levels, so a higher one may be the true one. Only the nearest neighbours are listed, so longer bonds may be left out."], "caution": "Some of these results are doubtful; see the notes after them.", "structure": {"cell": {"a": 7.094, "b": 9.909, "c": 3.187}, "sites": [["Mg", "2a", 0, 0, 0], ["Pt", "2b", 0.5, 0, 0], ["Pt", "4f", 0.25, 0.25, 0.5], ["O", "4j", 0, 0.1482, 0.5], ["O", "8p", 0.2129, 0.3727, 0]], "relaxed_in": "r²SCAN", "starting_structure": "a calculated one from the Materials Project"}, "values": {"host_band_gap_eV": 1.33, "stable_charges": [1, -1], "further_charges_may_be_stable": true, "transition_levels": [{"charges": "+1/-1", "above_valence_band_eV": 0.58, "below_conduction_band_eV": 0.75}], "formation_energy_with_fermi_level_at_valence_band_top_eV": {"+1": 1.71, "0": 2.31, "-1": 2.87}, "formation_energy_with_fermi_level_in_mid_gap_eV": 2.2, "growth_for_these_energies": {"chemical_potentials_from_elements_at_0_K_eV": {"F": -3.31, "O": -1.08}, "in_equilibrium_with": ["elemental Pt", "solid MgF₂ from the Materials Project", "solid Mg₆PtO₈ from our own calculations"]}, "unpaired_electrons": {"+1": 0, "-1": 2}, "capture_of_a_carrier": {"charge_before": 1, "captures": "electron", "zero_phonon_line_eV": 0.73, "relaxation_energy_eV": 0.24, "mean_phonon_energy_meV": 38, "huang_rhys_factor": 6.4, "classical_barrier_to_nonradiative_capture_eV": 0.24, "emission_peak_if_radiative_eV": 0.48, "emission_width_at_300_K_eV": 0.29}}, "ground_state": {"method": "r²SCAN", "program": "our DFT code", "energy_above_hull_meV_per_atom": 0, "magnetic_order": "none"}, "notes_on_the_results": {"notes": ["Charges from +1 to −1 were calculated, in a supercell of 80 atoms whose images lie 9.5 Å apart. There, at one k-point, VASP relaxed eleven defect structures with PBEsol, and then, with r²SCAN, the best at each charge that the defect held. A relaxation stops, often at its first step in the second functional, once it is predicted to gain under 4 meV more in the first or 8 meV in the second, and that gain is counted. One that runs out of steps may have up to 50 meV left. The size correction (after Kumagai and Oba) uses a static permittivity of 12.2 to 18.6 by axis. Of two sites it is on the one that is lowest at a charge of +1, by 0.97 eV in PBEsol. Its other charges were started only there, and on another site its levels may differ.", "Aligned by the mean electrostatic potential, HSE06's valence-band top lies 0.43 eV below r²SCAN's, and its conduction-band bottom 0.41 eV above r²SCAN's, whose gap is 0.49 eV with the supercell's settings. These values leave out spin–orbit coupling, which narrows the ground state's gap by 0.04 eV. Unless it is said below, a deep level stays put while those edges move, so its depth changes by that edge's shift.", "The level (+1/−1) takes more than one electron at once, but there the charge 0 lies 0.03 eV higher, so near that a negative U isn't shown.", "At a charge of +1, it has 2 Pt at 2.15 Å, 2 Mg at 2.27 Å and 4 O at 2.60 Å, where O had 2 Pt at 2.04 Å, 2 Mg at 2.17 Å and 4 O at 2.59 Å. At a charge of −1, with two unpaired electrons and 61% of the atoms' spin on two Pt, it has 2 Mg at 1.93 Å, where O had 2 Pt at 2.04 Å and 2 Mg at 2.17 Å, and lies 0.6 Å off the site.", "By these energies the crystal can't form from O₂ at 1000 K and 1 bar (−1.10 eV for O), so the growth that needs the least of that gas is taken, whether or not it is the best.", "At a charge of +1 the defect can capture an electron from the conduction-band bottom, which frees 0.73 eV. The atoms then move, by 1.2 amu^½ Å in mass-weighted distance, and give 0.24 eV to phonons, so the emission peaks at 0.48 eV. Of that relaxation, 0.04 eV is the correction for the cell's size, mostly for the ions' polarisation beyond it. The motion and its forces are only those within the cell. By the forces that set off that motion, the phonons' mean energy is 38 meV, and so the Huang–Rhys factor is 6.4. That makes the band 0.23 eV wide at half its height in the cold, and 0.29 eV at 300 K. The two states' parabolas cross 0.24 eV up, which is the classical barrier to capture without light. Any error in HSE06's gap passes into these energies. This capture is at the level (+1/0), 0.60 eV above the valence-band top and 0.73 eV below the conduction-band bottom. That isn't among the levels above, since the state at a charge of 0 misses being stable by 0.03 eV where it comes nearest. In that state, with one unpaired electron and 57% of the atoms' spin on two Pt, it has 2 Mg at 2.11 Å and 2 Pt at 2.25 Å, where O had 2 Pt at 2.04 Å and 2 Mg at 2.17 Å. Stiff modes rule the phonons' mean energy, so the Huang–Rhys factor is a lower bound. In our tests in GaN, this method's emission peaks were 0.15 to 0.9 eV too low.", "The remaining notes are on the crystal's structure and ground state.", "In our tests on compounds of Rh, Ir, Pd, Pt or Au with oxygen or a halogen, so narrow a gap in r²SCAN was typically 45 to 65% narrower than HSE06's, which may itself be too wide."]}, "run_times": {"this_property": ["Our DFT code, r²SCAN single point (10 atoms, 105 k-points): 5 s on 4 vCPUs (Intel Xeon).", "Our DFT code, HSE06 single point with band energies (10 atoms, 150 k-points, bands at 5 k-points): 49 s on 16 vCPUs (Intel Xeon).", "Our DFT code, r²SCAN single point with band energies (10 atoms, 150 k-points, bands at 4 k-points): 10 s on 4 vCPUs (Intel Xeon).", "Our DFT code, r²SCAN DFPT Γ-point phonons, permittivity and Born charges with their ground state (10 atoms, 336 k-points, 1,344-point k-mesh for the field's response in a reduced basis): 13 min on 16 vCPUs (Intel Xeon).", "pydefect, finite-size charge corrections, 11 runs: 2 to 3 s each on 4 vCPUs (AMD EPYC), summing to 24 s.", "Its runs, timed or not, include those on the perfect crystal, and any on an element, but not those behind its hull of competing phases."]}}